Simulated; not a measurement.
{"formula": "ZnGa2Al2", "space_group": "Ibam", "property": "plasma frequency and Fermi velocity", "method": {"name": "r²SCAN", "program": "The DFT code and BoltzTraP2 26.3.1", "known_error": "In our tests on 28 metals, its plasma frequencies missed the measured ones by 13% in the median and were mostly too high, most of all in the magnets Fe and FeSn, at 1.7 and 2.6 times the measured."}, "notes": ["BoltzTraP2 interpolated the bands from 4508 irreducible k-points. The sums over the Fermi surface are at 300 K, without spin–orbit coupling. The plasma frequency is Drude's, unscreened. All electrons are taken to have one mean free path λ, which isn't calculated. Correlations that make electrons heavier are left out."], "caution": "The crystal's structure or ground state is in some doubt; see the notes after the results.", "values": {"plasma_frequency_eV": 6.57, "rms_fermi_velocity_1e5_m_per_s": 9.35, "resistivity_times_mean_free_path_1e-16_ohm_m2": 11.7, "lowest_plasma_frequency_eV": 6.0, "highest_plasma_frequency_eV": 7.29, "resistivity_times_mean_free_path_along_best_axis_1e-16_ohm_m2": 9.71, "resistivity_times_mean_free_path_along_worst_axis_1e-16_ohm_m2": 13.6}, "structure": {"cell": {"a": 8.462, "b": 8.736, "c": 4.798}, "sites": [["Zn", "4a", 0, 0, 0.25], ["Ga", "8j", 0.0789, 0.306, 0], ["Al", "8j", 0.2188, 0.5828, 0]], "relaxed_in": "r²SCAN", "starting_structure": "a calculated one from the Alexandria database"}, "ground_state": {"method": "r²SCAN", "program": "dft", "energy_above_hull_meV_per_atom": 90, "magnetic_order": "none"}, "notes_on_the_results": {"notes": ["The plasma frequency is 7.29 eV along c, 6.36 along b and 6.00 along a, with a root mean square of 6.57. On their own k-mesh, these sums have 0.34 states per eV and atom at the Fermi level.", "The resistivity times λ is 9.71 × 10⁻¹⁶ Ω m² along c, 12.6 along b and 13.6 along a, with a harmonic mean of 11.7.", "The remaining notes are on the crystal's structure and ground state.", "The crystal's relaxation moved far from the starting structure."]}, "run_times": {"this_property": ["r²SCAN single point with band energies, 10 runs (10 atoms, 256 k-points): from 5 s (bands at 89 k-points) to 30 s (bands at 2,254 k-points) on 16 vCPUs, summing to 2.4 min.", "BoltzTraP2, band interpolation and Boltzmann transport, 4 runs (10 atoms, 5 bands): from 15 s (612 irreducible k-points) to 20 s (1,408 irreducible k-points) on 4 vCPUs (Intel Xeon), summing to 72 s.", "BoltzTraP2, band interpolation and Boltzmann transport (10 atoms, 5 bands, 4,508 irreducible k-points): 66 s on 32 vCPUs (Intel Xeon).", "Together these used 78 vCPU-minutes."]}}